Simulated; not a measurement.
{"formula": "CaZnGe2N4", "space_group": "I-4", "property": "spin–orbit splittings at the band edges", "method": {"name": "r²SCAN with spin–orbit coupling", "program": "dft", "known_error": "In our tests on 11 semiconductors with no atom heavier than tellurium, r²SCAN's split-off energies were typically 5% under the measured ones (in Carrier and Wei, arXiv:cond-mat/0403409), while its gaps are usually too narrow, and its spin splittings have had only one test against measurement (Sakano et al., arXiv:1205.3005)."}, "notes": ["The bands, and so the gap, were made self-consistent with spin–orbit coupling, with no atom moved.", "Coordinates of k are in the reciprocal axes of the conventional cell.", "The remaining notes are on the crystal's structure and ground state.", "The gap in r²SCAN is typically 20 to 30% too narrow, by our tests."], "structure": {"cell": {"a": 4.967, "c": 8.058}, "sites": [["Ca", "2a", 0, 0, 0], ["Zn", "2c", 0, 0.5, 0.25], ["Ge", "2b", 0, 0, 0.5], ["Ge", "2d", 0, 0.5, 0.75], ["N", "8g", 0.192, 0.2313, 0.6361]], "relaxed_in": "r²SCAN", "starting_structure": "a calculated one from the Open Quantum Materials Database"}, "values": {"r²SCAN_gap_without_the_coupling_eV": 2.15, "r²SCAN_gap_with_the_coupling_eV": 2.16, "valence_top_at": "zone-boundary point k = (0.5, 0.5, 0)", "conduction_bottom_at": "Γ", "valence_spin_splitting_meV": 0, "valence_spin_splitting_coefficient_α_eV_Å": "under 0.05", "conduction_spin_splitting_meV": 0, "conduction_spin_splitting_coefficient_α_eV_Å": "under 0.05"}, "ground_state": {"method": "r²SCAN", "program": "dft", "energy_above_hull_meV_per_atom": 83, "magnetic_order": "none"}, "notes_on_the_results": {"notes": ["Without the coupling, neither edge is a threefold level that lies clear of the other bands, so no split-off energy is given.", "Spins at the valence edge: the band's two branches lie within 1 meV of each other. Near the zone-boundary point k = (0.5, 0.5, 0) they have no splitting that is linear in k, or one with a coefficient under 0.05 eV Å. The fit gives about 0.005, which is too small to be resolved here.", "Spins at the conduction edge: the band's two branches lie within 1 meV of each other. Near Γ they have no splitting that is linear in k, or one with a coefficient under 0.05 eV Å. The fit gives about 0.009, which is too small to be resolved here."]}, "run_times": {"this_property": ["r²SCAN+SOC single point with band energies (8 atoms, 5×5×5 k-mesh, with a search for the band edges over many further k-points): 13 s on 16 vCPUs (AMD EPYC)."]}}